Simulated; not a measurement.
{"formula": "CuCrIrO6", "space_group": "P-31c", "property": "band gap", "method": {"name": "HSE06, without phonons or spin–orbit coupling", "program": "dft", "known_error": "In our tests on 44 magnetic insulators of 3d metals, HSE06 missed the measured gap, mostly an edge of absorption, by 0.7 eV on average, and was usually too wide."}, "notes": ["Whether the gap is direct is judged in the zone of the magnetic cell, which is twice as large as the crystal's primitive cell and folds its bands.", "HSE06 with spin–orbit coupling isn't set up here for magnets.", "Spin–orbit coupling, which is left out, may change this gap.", "The remaining notes are on the crystal's structure and ground state.", "r²SCAN binds monovalent Cu in oxides too weakly against divalent Cu and the metal, by about 0.1 eV for each Cu atom in our test against measurement. So it makes Cu₂O unstable against CuO and Cu, though the real one is stable.", "Without a U, r²SCAN can turn an insulating oxide or halide with moments into a metal.", "The magnetic orders were compared without spin–orbit coupling, which is strong on Ir, and can change which is lowest.", "r²SCAN can give a metal moments that are too large, or that the real one lacks, and can choose the wrong order."], "caution": "Some of these results are doubtful; see the notes after them.", "values": {"band_gap_eV": 0.85, "gap_type": "direct", "least_direct_gap_eV": 0.85, "band_gap_with_spin_orbit_eV": null}, "structure": {"cell": {"a": 4.945, "c": 8.656}, "sites": [["Cu", "2b", 0, 0, 0], ["Cr", "2c", "1/3", "2/3", 0.25], ["Ir", "2d", "2/3", "1/3", 0.25], ["O", "12i", -0.006, 0.3495, 0.63]], "relaxed_in": "r²SCAN", "starting_structure": "a calculated one from the Alexandria database"}, "ground_state": {"method": "r²SCAN", "program": "dft", "energy_above_hull_meV_per_atom": 154, "band_gap_eV": 0.0, "band_gap_with_spin_orbit_eV": 0.0, "magnetic_order": "antiferromagnetic"}, "notes_on_the_results": {"notes": ["HSE06 can hold up moments and open a false gap in a compound of a 4d or 5d metal that is really a metal, as many ruthenates and molybdates are.", "The structure was relaxed as a metal's, since r²SCAN leaves it no gap.", "The remaining notes are on the crystal's structure and ground state.", "In its magnetic order, a distortion strains the crystal by up to 3.0% and shifts atoms by up to 0.10 Å, which is averaged out in the structure that is given.", "Spin–orbit coupling takes the ground state's density of states at the Fermi level from 0.17 to 0.23 per eV per atom."]}, "run_times": {"this_property": ["HSE06 single point with band energies, 3 runs (36 atoms, 54 k-points, spin-polarised): from 2.9 min (bands at 7 k-points) to 3.7 min (bands at 11 k-points) on 32 vCPUs (Intel Xeon), summing to 10 min.", "PBEsol+U single point, 6 runs (36 atoms, 12 k-points, spin-polarised): 12 to 38 s each on 4 vCPUs (AMD EPYC), summing to 2.4 min.", "PBEsol+U search for the lowest filling of the orbitals (36 atoms, 12 k-points, spin-polarised, light settings): 2.7 min on 4 vCPUs (AMD EPYC).", "Together these used 5.6 vCPU-hours."]}}